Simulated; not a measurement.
{"formula": "Na2YReN4", "space_group": "I2_12_12_1", "property": "Bader charges", "method": {"name": "r²SCAN, with Bader's analysis of the density", "program": "our DFT code", "known_error": "In our tests on over 100 crystals, our DFT code's and VASP's mean charges of an element differed by 0.01 e in the median, and by about 0.3 e at most, in perchlorates, where our DFT code's match a calculation with all the electrons."}, "notes": ["Sites are numbered by element in the order of the structure's list, and are given only where an element's atoms differ by 0.05 e or more.", "A Bader charge is not an oxidation state: in a salt it's usually smaller, and in an alloy it also counts how the atoms share the space.", "Our own script averages the atoms' charges, and gives any maximum of the density on a bond between two like atoms of a non-metal or metalloid to those atoms.", "The values leave out spin–orbit coupling.", "The remaining notes are on the crystal's structure and ground state.", "The gap in r²SCAN is typically 20 to 30% too narrow, by our tests."], "structure": {"cell": {"a": 6.918, "b": 7.503, "c": 8.865}, "sites": [["Na", "4a", 0.0518, 0, 0.25], ["Na", "4b", 0.25, 0.7713, 0], ["Y", "4b", 0.25, 0.2366, 0], ["Re", "4a", 0.6122, 0, 0.25], ["N", "8d", 0.0102, 0.0255, 0.9351], ["N", "8d", 0.2289, 0.3105, 0.2489]], "relaxed_in": "r²SCAN", "starting_structure": "a calculated one from the Alexandria database"}, "values": {"mean_charges_e": {"Na": 0.86, "Y": 2.03, "Re": 2.24, "N": -1.5}, "charges_of_unlike_sites_e": {"N1": -1.57, "N2": -1.43}, "mean_basin_volumes_Å3": {"Na": 8.6, "Y": 13.5, "Re": 12.7, "N": 17.9}}, "ground_state": {"method": "r²SCAN", "program": "our DFT code", "energy_above_hull_meV_per_atom": 38, "magnetic_order": "none"}, "run_times": {"this_property": ["Our DFT code, r²SCAN single point with Bader charges (16 atoms, 192 k-points): 40 s on 4 vCPUs (Intel Xeon)."]}}